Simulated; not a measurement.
{"property": "binding of a point defect to a dislocation", "host": "AlAs", "host_structure": "zinc-blende", "dislocation": "perfect 60° dislocation", "burgers_vector": "1/2⟨110⟩, 4.02 Å long", "line": "⟨110⟩", "glide_plane": "{111}", "core": "As core", "form": "glide set, with a 5/7 ring and a single period (rings as seen along the line)", "defect": "Au in place of Al", "series": ["Substitutes for Al, and its vacancy, at the perfect 60° dislocation (As core) in AlAs, by defect", "Au in place of Al at the dislocations of AlAs, by dislocation"], "definition": "The defect's energy in the perfect crystal less that at its best place found at the core, each over the same cell without it, so that a positive value means attraction. The defect is defined by the atoms added and removed, and may take any shape. The main value has the Fermi level at the middle of each method's own gap, and on each side the charge that HSE06 makes stable there, among those found. The cores' own bands keep their filling.", "cell": "A periodic cell of 576 atoms, 16.1 Å long along the line, has two straight dislocations of opposite sign. Each lies 20 Å from the nearest other, and the cell was strained to cancel its mean stress, except along the line. They were begun undissociated, and the cell is too small for widely split partials. The two cores are chemically unlike, and can carry opposite charges, which shifts each one's electrostatic potential. One dislocation takes the defect.", "method": "Plane-wave PAW DFT in our DFT code, at 0 K, with no vibrations or spin–orbit coupling. Every run has a cutoff of 330 eV (the middle of its fade, and below the program's default for many elements), with our DFT code's larger frozen core for As, and Gaussian smearing of 0.01 eV. r²SCAN relaxed the structures, at its own lattice. The values in HSE06 and a dielectric-dependent r²SCAN hybrid (12.1% exact exchange, which is 1/ε∞ in r²SCAN) are single points on those. Each supercell's energy follows our DFT code's search for lower electronic states, magnetic ones included. The reference is a perfect supercell of 576 atoms with the same length along the line. Forces are under 0.02 eV/Å, at the k-point (¼, ¼, ¼). Charged cells have Kumagai and Oba's correction, with r²SCAN's static permittivity (a mean of 10.3), and the two cells are aligned by the potential at the atoms farthest from the cores. A charge counts only where our own test finds its carriers bound to the defect, and not spread through the cell or along a core. A carrier that only a hybrid's own relaxation would trap is missed.", "search": "At the core the learned potential PET-MAD made 55 relaxations, from unlike sites and from random leaps. At each charge of the main search another learned potential relaxed 35 starts. DFT relaxed 42 structures: the lowest of those and some sites picked for their strain or bonding, and at other charges its own lowest and some with a bond opened, and some in or beside the form in which the clean core traps a pair of carriers. The perfect crystal was searched likewise, with 7 in DFT.", "known_errors": "This kind of calculation missed its small check against measurements. In Si, r²SCAN binds neutral O 44% and neutral B 90% more strongly than measured, and neutral Au 53% more weakly, though measurements average over sites. A weaker check of sites, mostly against images of nitride alloys, passed with 9 of 10: in eight cases in GaN, AlN and diamond (four from one experiment) r²SCAN puts the solute on the observed side of the core, as its size alone would, and in GaN it picks the dislocation that gathers more Al, but not the one that gathers more Mg. Binding energies in other hosts, and the charge levels, are unchecked. In 15 repeats, a cell with 1.8 times the atoms changed r²SCAN's binding by 0.025 eV (3%) on average, and by up to 0.08 eV (20%) for a charged dopant in GaAs. In 5, a longer line changed it by 0.016 eV (1%) on average. In 29 random cases, two searches from different seeds, one twice as wide and neither with exchanges of atoms, gave main values within 0.05 eV in 25. For a vacancy and an interstitial in SiC they differed by 0.6 and 0.7 eV (19 and 66%). In 6 cases the energy at some charge differed by over 0.1 eV, so the other charges and the levels are less sure. On 67 bindings in 14 semiconductors, r²SCAN in VASP differed by 0.024 eV (2%) on average, and at most by 0.18 eV (43%), for Cu in InP. That leaves out five in which VASP ended in another spin state, and those in which it gave no value. In 58 tests of r²SCAN, PBEsol and RPBE on small cells, these settings gave forces within 0.5% of those at 600 eV with the default cores.", "charge": {"at_the_core": 0, "in_the_perfect_crystal": -1}, "binding_energy_eV": {"r²SCAN": 1.18, "HSE06": 1.35, "dielectric-dependent r²SCAN hybrid": 1.27}, "by_charge": {"+3": {"r²SCAN at the core": "3 As at 2.47–2.66 Å, 1.0 μB, but not stable while the clean core is neutral, so the core itself may hold these carriers", "r²SCAN in the perfect crystal": "not calculated"}, "+2": {"r²SCAN at the core": "3 As at 2.46–2.79 Å, 0.0 μB", "r²SCAN in the perfect crystal": "4 As at 2.53 Å, 0.0 μB, and metastable, as freeing carriers to a band gains 0.20 eV"}, "+1": {"r²SCAN at the core": "3 As at 2.48–2.62 Å, 1.0 μB", "r²SCAN in the perfect crystal": "4 As at 2.54 Å, 3.0 μB", "binding_eV": {"r²SCAN": 2.03, "HSE06": 2.26}}, "0": {"r²SCAN at the core": "3 As at 2.47–2.68 Å, 0.0 μB", "r²SCAN in the perfect crystal": "4 As at 2.51–2.54 Å, 0.0 μB", "binding_eV": {"r²SCAN": 1.48, "HSE06": 1.67}}, "−1": {"r²SCAN at the core": "4 As at 2.50–2.70 Å, 1.0 μB", "r²SCAN in the perfect crystal": "4 As at 2.52–2.53 Å, 1.0 μB", "binding_eV": {"r²SCAN": 0.66}}, "−2": {"r²SCAN at the core": "4 As at 2.57–2.63 Å, 0.0 μB", "r²SCAN in the perfect crystal": "4 As at 2.52–2.53 Å, 0.0 μB"}}, "charge_levels": {"about": "Transitions between the charges that count, in eV above the perfect crystal's valence edge, so with no shallow, hydrogen-like ones. HSE06 has only the charges that r²SCAN makes stable, or nearly so, in or near its gap, at the core or in the crystal. The core's are given only within the window in which the clean core stays neutral, as judged by the clean array's bands and by opening or forming a bond to trap two carriers, with like trials of one. Here it's narrowed by a deeper trap, which separate runs found by relaxing a guest's charged form without the guest.", "r²SCAN": {"crystal's_gap": 1.81, "in_the_perfect_crystal": {"+1/0": 0.22, "0/−1": 0.6, "−1/−2": 1.09}, "window": [0.59, 1.35], "at_the_core": {"+2/+1": 0.77, "+1/0": 0.77, "0/−2": 1.32}, "binding_eV_with_the_Fermi_level_at_the_window's_ends": [1.84]}, "HSE06": {"crystal's_gap": 2.09, "in_the_perfect_crystal": {"+1/0": 0.33, "0/−1": 0.72, "−1/−2": 1.21}, "window": [0.83, 1.65], "at_the_core": {"+2/0": 1.01, "0/−2": 1.53}, "binding_eV_with_the_Fermi_level_at_the_window's_ends": [1.92]}}, "by_place": {"about": "r²SCAN's binding at each unlike place that it relaxed, with the charge 0 there and in the perfect crystal.", "columns": ["x from the core's middle (Å)", "y", "the clean site's volume (% over the crystal's)", "nearest atoms", "binding (eV)"], "rows": [[-2.5, 1.1, -3.4, "3 As at 2.47–2.68 Å", 1.48], [-0.9, 1.3, -3.4, "3 As at 2.40–2.52 Å", 1.24], [1.4, -1.7, -6.2, "4 As + 1 Al at 2.57–2.72 Å", 1.03], [1.4, -2.9, -6.2, "4 As at 2.46–2.75 Å", 0.73], [1.3, -2.7, -6.2, "4 As at 2.47–2.49 Å", 0.64], [0.9, 3.9, 9.2, "4 As at 2.58–2.64 Å, with 2 μB, for 0 in the crystal", 0.6], [-8.4, 10.8, 0.1, "4 As at 2.52–2.54 Å", 0.17, "between the dislocations"]]}, "structures_in_r²SCAN": {"about": "Of the main states. Atoms are given in Å from the guest, with z along the line, and at the core y normal to {111}. The crystal's nearest neighbours are 2.46 Å apart. A Löwdin charge depends on its basis, and suits only a comparison of the two places.", "clean_core": {"period_ang": 4.02, "in_8.03_ang_of_line": {"rings_of_3_4_5_or_7_atoms": {"5": 2, "7": 6}, "atoms_without_their_four_usual_neighbours": {"As bonded to 2 Al and 1 As": 2, "As bonded to 3 Al and 1 As": 2}}, "shortest_and_longest_bonds_ang": {"Al–As": [2.38, 2.6], "As–As": [2.46, 2.46]}, "least_and_greatest_bond_angle_deg": [81, 135]}, "at_the_core": {"ang_from_the_core's_middle": 2.7, "side": "away from the extra half-plane (stretched)", "clean_site's_Voronoi_volume_percent_over_the_crystal's": -3.4, "clean_site's_neighbours": {"As": 4}, "electron's_potential_energy_at_the_clean_site_over_the_far_atoms'_eV": 0.02, "nearest_atoms": "3 As at 2.47–2.68 Å", "ang_off_its_site": 0.48, "host_atoms_that_moved_over_0.3_bonds": 1, "Lowdin_charge_e": 0.47, "moment_added_to_the_cell_muB": 0.0, "atoms": ["Au 0.00 0.00 0.00", "As -2.16 -1.21 0.00", "As 1.09 2.22 0.14", "As 1.24 -1.29 2.00", "Al -0.20 2.97 -1.80", "As 3.18 -1.30 -0.64", "As 1.85 -1.57 -2.62", "Al -0.14 2.94 2.14", "Al -3.11 -0.28 2.05", "Al -3.26 -0.23 -1.90", "Al 0.14 -0.26 -3.82", "As -2.64 2.20 -1.88", "As -2.59 2.16 2.11", "Al 0.42 -0.40 4.06", "Al 0.59 -3.64 1.82"]}, "in_the_perfect_crystal": {"nearest_atoms": "4 As at 2.52–2.53 Å", "ang_off_its_site": 0.02, "host_atoms_that_moved_over_0.3_bonds": 0, "Lowdin_charge_e": 0.66, "moment_added_to_the_cell_muB": 1.0, "guest's_Hirshfeld_moment_muB": 0.23, "charge_correction_eV": 0.08, "atoms": ["Au 0.00 0.00 0.00", "As 0.10 2.52 -0.01", "As -2.34 -0.94 -0.01", "As 1.16 -0.82 2.10", "As 1.15 -0.82 -2.10", "Al -3.43 -0.05 1.98", "Al -1.10 3.25 1.98", "Al -3.44 -0.05 -1.99", "Al -1.10 3.26 -1.99", "Al 3.44 -0.01 -2.02", "Al 3.45 -0.01 2.02", "Al 1.15 -3.25 -2.02", "Al 1.16 -3.25 2.02", "Al 0.03 -0.02 4.05", "Al 0.02 -0.02 -4.07", "Al 2.36 3.32 0.00", "Al -2.34 -3.34 0.00"]}}, "run_times": ["r²SCAN relaxation of the host alone in the dipole's cell, with a search for lower electronic states, in our DFT code (576 atoms): 31 s on one H100.", "a search of a defect's sites and shapes, with the learned potential PET-MAD, 2 runs (576 atoms): 135 to 384 s each on 16 vCPUs (AMD EPYC 9755, Intel Xeon).", "r²SCAN relaxation of the defect in the dipole's cell, with a search for lower electronic states, in our DFT code, 42 runs (576 atoms): 49 to 236 s each on one H100.", "relaxations with a learned potential, and not DFT, 11 runs (576 atoms): 3 to 12 s each on one shared H100.", "r²SCAN relaxation of the host after the guest has left, in the dipole's cell, with a search for lower electronic states, in our DFT code, 8 runs (576 atoms): 35 to 48 s each on one H100.", "HSE06 single point of the defect in the dipole's cell, with a search for lower electronic states, in our DFT code, 5 runs (576 atoms): 57 to 63 s each on one H100.", "HSE06 single point of the host alone in the dipole's cell, with a search for lower electronic states, in our DFT code (576 atoms): 49 s on one H100.", "r²SCAN relaxation of carriers that the clean core traps, in the dipole's cell, with a search for lower electronic states, in our DFT code, 8 runs (576 atoms): 31 to 216 s each on one H100.", "HSE06 single point of carriers that the clean core traps, in the dipole's cell, with a search for lower electronic states, in our DFT code, 2 runs (576 atoms): 49 to 68 s each on one H100.", "dielectric-dependent r²SCAN hybrid single point of the defect in the dipole's cell, with a search for lower electronic states, in our DFT code (576 atoms): 82 s on one H100.", "dielectric-dependent r²SCAN hybrid single point of the host alone in the dipole's cell, with a search for lower electronic states, in our DFT code (576 atoms): 70 s on one H100.", "r²SCAN relaxation of the host alone in the perfect supercell, with a search for lower electronic states, in our DFT code (576 atoms): 24 s on one H100.", "r²SCAN relaxation of the defect in the perfect supercell, with a search for lower electronic states, in our DFT code, 7 runs (576 atoms): 35 to 195 s each on one H100.", "HSE06 single point of the defect in the perfect supercell, with a search for lower electronic states, in our DFT code, 5 runs (576 atoms): 56 to 486 s each on one H100.", "HSE06 single point of the host alone in the perfect supercell, with a search for lower electronic states, in our DFT code (576 atoms): 50 s on one H100.", "dielectric-dependent r²SCAN hybrid single point of the defect in the perfect supercell, with a search for lower electronic states, in our DFT code (576 atoms): 97 s on one H100.", "dielectric-dependent r²SCAN hybrid single point of the host alone in the perfect supercell, with a search for lower electronic states, in our DFT code (576 atoms): 72 s on one H100."]}